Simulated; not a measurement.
{"formula": "Ni2SnSe3", "space_group": "P-3m1", "property": "magnetic moments under pressure", "method": {"name": "r²SCAN, from cells of slightly less and more volume with the shape and atoms relaxed, at 0 K", "program": "dft", "known_error": "In our tests of r²SCAN on three strongly magnetic metals, the net moment's fall with pressure was within 12% of the measured one in two of them, but three times too small in YFe₂, and in 29 crystals whose d ln m/d ln V was 1 or more, another meta-GGA found no magnetic order in half, and typically differed by a factor of two in the rest."}, "notes": ["The values leave out spin–orbit coupling.", "The remaining notes are on the crystal's structure and ground state.", "Without a U, r²SCAN can turn an insulating sulfide or selenide with moments into a metal, as r²SCAN did GaV₄S₈ in our tests, though most such metals had no gap in HSE06 either.", "r²SCAN can give a metal moments that are too large, or that the real one lacks, and can choose the wrong order."], "structure": {"cell": {"a": 7.2, "c": 5.154}, "sites": [["Ni", "1a", 0, 0, 0], ["Ni", "3e", 0.5, 0, 0], ["Sn", "2d", "1/3", "2/3", 0.3456], ["Se", "6i", 0.1752, 0.8248, 0.7662]], "relaxed_in": "r²SCAN", "starting_structure": "a calculated one from the Alexandria database"}, "values": {"log_moment_slope_with_log_volume": 0.7, "hydrostatic_bulk_modulus_GPa": 61.4}, "ground_state": {"method": "r²SCAN", "program": "dft", "energy_above_hull_meV_per_atom": 37, "magnetic_order": "antiferromagnetic"}, "notes_on_the_results": {"notes": ["With 2% less and more volume (steps of 0.02 in ln V), and the shape and atoms relaxed, in the same magnetic order, the pressure changes by +1.29 and −1.16 GPa, which is a bulk modulus of 61.4 GPa. Each 1% of volume changes a by 0.27% and c by 0.45%.", "The integral of the spin density's size, which is 0.15 μB per atom, changes by −1.38% when squeezed and by +1.41% when stretched, so d ln m/d ln V is 0.70."]}, "run_times": {"this_property": ["r²SCAN relaxation in a fixed cell, 7 runs (24 atoms, 192 k-points, spin-polarised): from 94 s (2 steps) to 3.3 min (3 steps) on 16 vCPUs, summing to 17 min."]}}